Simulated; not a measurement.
{"formula": "Sc3Ir5Si2", "space_group": "P4/mbm", "property": "orbital make-up of the electronic states", "method": {"name": "r²SCAN, with Löwdin's projections of the states", "program": "our DFT code", "known_error": "In our tests on 61 crystals, our DFT code and VASP agreed within 0.05 eV on a centre and 1 point on a share nine times in ten, but another choice of orbitals often changes a share by 10 to 60% of itself, and typically moves a centre by 0.1 eV, or by 0.3 for an early metal's d and 0.7 for a metal's p."}, "notes": ["Our DFT code projects the states on free atoms' orbitals, made orthogonal by Löwdin's method, and our own script averages over energy, so counts and shares are approximate.", "A shell's centre is the mean energy of the middle 80% of its filled states, over all its element's atoms, and its marks are the means around their 10% and 90% points. Its count includes its share of the bonds, so a formally empty shell has one too.", "Energies are from the Fermi level, and states are counted down to −12 eV, or −17 for Sc 3d and Si 3p. A shell may have gaps between its marks, so its centre is a mean and needn't be a level. Weight in a distant band can pull a mark far out, and the centre too.", "Densities of states are of both spins, and are converged to about 5%, except beside narrow peaks and in dips. Those at the Fermi level are averaged over about 0.1 eV, so beside a steep edge they take in its tail.", "The rest of the states lies in shells that aren't named, such as most elements' outer s, or in no orbital, as between the atoms. Most metals' empty p shells aren't projected on, so their neighbours' counts and shares take in part of that weight.", "The d shell of Sc is wide enough to take in part of the neighbours' states, so its weight in the filled states and at the Fermi level can be too high.", "These states are calculated without spin–orbit coupling, which would split Ir 5d."], "structure": {"cell": {"a": 9.511, "c": 3.467}, "sites": [["Sc", "2a", 0, 0, 0], ["Sc", "4g", 0.173, 0.673, 0], ["Ir", "2c", 0, 0.5, 0.5], ["Ir", "8j", 0.0706, 0.2128, 0.5], ["Si", "4g", 0.3739, 0.8739, 0]], "relaxed_in": "r²SCAN", "starting_structure": "a calculated one from the Alexandria database"}, "values": {"filled_shells": {"Sc 3d": {"electrons_per_atom": 1.8, "centre_eV": -2.6, "lower_mark_eV": -5.6, "upper_mark_eV": -0.6}, "Ir 5d": {"electrons_per_atom": 8.1, "centre_eV": -3.2, "lower_mark_eV": -5.7, "upper_mark_eV": -1.3}, "Si 3p": {"electrons_per_atom": 2.8, "centre_eV": -5.28, "lower_mark_eV": -7.3, "upper_mark_eV": -1.6}}, "states_at_the_fermi_level_per_eV_per_atom": 0.24, "mean_states_per_eV_per_atom_in_ranges_from_the_fermi_level": {"−1.5 to 0 eV": 0.58, "−0.3 to 0 eV": 0.27, "0 to 0.3 eV": 0.26, "0 to 1.5 eV": 0.44}, "shares_at_the_fermi_level_percent": {"Ir 5d": 42, "Sc 3d": 24, "Si 3p": 10, "the rest": 24}, "states_at_the_fermi_level_per_eV_per_atom_of_its_element": {"Sc 3d": 0.2, "Ir 5d": 0.2, "Si 3p": 0.12}}, "ground_state": {"method": "r²SCAN", "program": "our DFT code", "energy_above_hull_meV_per_atom": 19, "magnetic_order": "none"}, "notes_on_the_results": {"notes": ["Within 1.5 eV of the Fermi level the density of states, per eV and atom and averaged over about 0.1 eV, is highest (1.11) at −1.30 eV. Within 1.5 eV of the Fermi level it is lowest (0.21) at +0.45 eV."]}, "run_times": {"this_property": ["Our DFT code, r²SCAN single point with density of states (20 atoms, 160 k-points, 931-point k-mesh for the density of states): 43 s on 16 vCPUs (Intel Xeon)."]}}